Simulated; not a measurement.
{"formula": "Cd4TeSe3", "space_group": "R3m", "property": "point defect", "of": {"defect": "interstitial H"}, "method": {"name": "r²SCAN+rVV10 supercell at one k-point, searched from several starting structures in PBEsol, corrected for its size, and set against HSE06's band edges", "program": "VASP 6.6.1, with our DFT code for the band edges and the permittivity, and pydefect 0.10.1 for the correction", "known_error": "Hydrogen's levels were 0.07 eV from measured ones on average in eight semiconductors; formation energies were 0.5 eV off for Schottky and Frenkel pairs, nearly all in halides, and a like calculation of neutral oxygen vacancies was 0.8 eV off."}, "notes": ["Charges from +1 to −1 were calculated, in a supercell of 56 atoms whose images lie 11.6 Å apart. There, at one mean-value k-point, away from Γ, VASP relaxed twelve defect structures with PBEsol, and then, with r²SCAN+rVV10, the best at each charge that the defect held. A relaxation stops, often at its first step in the second functional, once it is predicted to gain under 4 meV more in the first or 8 meV in the second, and that gain is counted. One that runs out of steps may have up to 50 meV left. The size correction (after Kumagai and Oba) uses a static permittivity of 9.8 to 10.0 by axis, from our DFT code's perturbation theory with r²SCAN. That functional gives this crystal a direct gap of only 0.53 eV, so the permittivity is a rough one, from a coarse k-mesh that avoids the points of high symmetry.", "H₂ is taken as no richer than at 1000 K and 1 bar, and all else is at 0 K.", "Only its likeliest places were calculated, so a lower one may have been missed. Only the nearest neighbours are listed, so longer bonds may be left out.", "The remaining notes are on the crystal's structure and ground state.", "The ground state's two gaps alone don't show whether spin–orbit coupling has inverted the bands.", "With spin–orbit coupling a gap in r²SCAN+rVV10 is usually too narrow, unless the bands are inverted, so it needn't be nearer the real one than the gap without."], "caution": "The crystal's structure or ground state is in some doubt; see the notes after the results.", "structure": {"cell": {"a": 4.388, "c": 42.991}, "sites": [["Cd", "3a", 0, 0, 0], ["Cd", "3a", 0, 0, 0.2419], ["Cd", "3a", 0, 0, 0.4943], ["Cd", "3a", 0, 0, 0.747], ["Te", "3a", 0, 0, 0.3074], ["Se", "3a", 0, 0, 0.0612], ["Se", "3a", 0, 0, 0.5559], ["Se", "3a", 0, 0, 0.8085]], "relaxed_in": "r²SCAN+rVV10", "starting_structure": "a calculated one from the Alexandria database"}, "values": {"host_band_gap_eV": 0.92, "stable_charges": [1, 0], "transition_levels": [{"charges": "+1/0", "above_valence_band_eV": 0.9, "below_conduction_band_eV": 0.02, "kind": "shallow donor"}], "formation_energy_with_fermi_level_at_valence_band_top_eV": {"+1": 1.24, "0": 2.14, "-1": 3.05}, "formation_energy_with_fermi_level_in_mid_gap_eV": 1.7, "growth_for_these_energies": {"favours_the_defect": "most", "chemical_potentials_from_elements_at_0_K_eV": {"H": -0.71}, "in_equilibrium_with": ["H₂ gas at 1000 K and 1 bar"]}}, "ground_state": {"method": "r²SCAN+rVV10", "program": "our DFT code", "energy_above_hull_meV_per_atom": 14, "magnetic_order": "none"}, "notes_on_the_results": {"notes": ["Aligned by the mean electrostatic potential, HSE06's valence-band top lies 0.22 eV below r²SCAN+rVV10's, and its conduction-band bottom 0.24 eV above r²SCAN+rVV10's, whose gap is 0.46 eV with the supercell's settings. These values leave out spin–orbit coupling, which narrows the ground state's gap by 0.26 eV. Unless it is said below, a deep level stays put while those edges move, so its depth changes by that edge's shift.", "The level (+1/0) is shallow: no deeper state of its electron was found by a search that began in PBEsol, and a hydrogen-like model with a calculated band mass of 0.11 free-electron masses binds it by roughly 0.015 eV. No negative state was found to be stable in the gap (though −1 misses by under 0.01 eV).", "At a charge of +1, it has 1 Se at 1.48 Å, and one Cd atom has moved 0.9 Å away from it.", "At a charge of −1 it or the atoms near it can rearrange, but the best such structure that was found misses being stable by 0.00 eV where it comes nearest: it has 2 Cd at 1.95 to 2.03 Å.", "The remaining notes are on the crystal's structure and ground state.", "Another structure of this formula, one from the Materials Project in space group Pmm2, lies 6 meV per atom below the crystal.", "In r²SCAN+rVV10, a gap as narrow as this crystal's is often half the real one, or less."]}, "run_times": {"this_property": ["Our DFT code, r²SCAN single point, 2 runs (8 atoms): 10 s (49 k-points) and 12 s (196 k-points) on 4 vCPUs (AMD EPYC).", "Our DFT code, r²SCAN single point with band energies, 3 runs (8 atoms): from 11 s (100 k-points, bands at 4 k-points) to 22 s (98 k-points, bands at 59 k-points) on 4 vCPUs (AMD EPYC), summing to 45 s.", "Our DFT code, HSE06 single point (8 atoms, 100 k-points): 40 min on 16 vCPUs (AMD EPYC).", "Our DFT code, r²SCAN DFPT permittivity and Born charges with their ground state (8 atoms, 49 k-points): 7.3 min on 4 vCPUs (AMD EPYC).", "Our DFT code, r²SCAN DFPT Γ-point phonons with their ground state (8 atoms, 49 k-points): 9.7 min on 16 vCPUs (AMD EPYC).", "pydefect, finite-size charge corrections, 12 runs: 2 to 4 s each on 4 vCPUs, summing to 34 s.", "Its runs, timed or not, include those on the perfect crystal, and any on an element, but not those behind its hull of competing phases."]}}